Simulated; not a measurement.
{"formula": "BaPd2Al3", "space_group": "Cmcm", "property": "relaxed structure and formation energy", "method": {"name": "r²SCAN", "program": "dft", "known_error": "On alloys and other crystals with few anions or none in our tests, it missed measured formation enthalpies by 0.05 eV per atom and volumes by 1.5% on average. Its competing phases and elements may have used one too. Put on one zero, their energies agreed within 0.13 meV per atom in nine of ten, but about one magnetic run in fifty ended in another state."}, "notes": ["A learned potential took the relaxation's first steps, and DFT finished it. No distortion of lower symmetry was looked for, except any that an order of spins or orbitals brings, so the crystal may be unstable against one.", "The hull is built from a list of measured and predicted phases of these elements, in the same method. Most of those were relaxed by a learned potential and then loosely by DFT, which in a few left the potential's cell as it was.", "In our tests the cohesive energies of 22 transition metals missed by 0.4 eV per atom on average, and a compound carries its elements' errors in proportion.", "The states at the Fermi level are averaged over about 0.1 eV.", "A label such as Al1 counts that element's sites, in the structure's order.", "The formation energy is relative to bcc Ba, fcc Pd (ferromagnetic in r²SCAN, unlike the real metal; the moments lower that metal by about 10 meV per Pd atom) and fcc Al."], "structure": {"cell": {"a": 10.962, "b": 8.042, "c": 5.508}, "sites": [["Ba", "4c", 0, 0.1452, 0.25], ["Pd", "8e", 0.3056, 0, 0], ["Al", "4c", 0, 0.5746, 0.25], ["Al", "8g", 0.2021, 0.7748, 0.25]], "relaxed_in": "r²SCAN", "before_relaxation": {"source": "a calculated one from the Open Quantum Materials Database", "space_group": "Cmcm", "cell": {"a": 10.938, "b": 8.09, "c": 5.55}, "sites": [["Ba", "4c", 0, 0.1482, 0.25], ["Pd", "8e", 0.305, 0, 0], ["Al", "4c", 0, 0.5748, 0.25], ["Al", "8g", 0.2004, 0.776, 0.25]]}}, "values": {"formation_energy_eV_per_atom": -0.74, "energy_above_hull_meV_per_atom": 0, "cohesive_energy_eV_per_atom": 4.24, "band_gap_eV": 0.0, "states_at_fermi_level_per_eV_per_atom": 0.4, "unenhanced_sommerfeld_coefficient_mJ_per_K2_per_mol_of_atoms": 0.95, "density_g_per_cm3": 5.9, "volume_Å3_per_atom": 20.23, "magnetic_order": "none", "dimensions_of_bonding": 3, "is_polar": false, "nearest_neighbours_Å": {"Pd–Al": 2.54, "Ba–Al": 3.43}, "neighbours": {"Ba": "11 Al at 3.43 to 3.71 Å, 2 Ba at 3.61 Å and 8 Pd (4 at 3.81 and 4 at 3.82 Å)", "Pd": "6 Al (2 at 2.54 and 4 at 2.61 Å), 2 Pd at 2.75 Å and 4 Ba (2 at 3.81 and 2 at 3.82 Å)", "Al1": "4 Pd at 2.61 Å, 4 Al (2 at 2.74 and 2 at 3.00 Å) and 3 Ba (1 at 3.45 and 2 at 3.56 Å)", "Al2": "4 Pd (2 at 2.54 and 2 at 2.61 Å), 3 Al (1 at 2.74 and 2 at 2.97 Å) and 4 Ba (1 at 3.43, 2 at 3.59 and 1 at 3.71 Å)"}, "lowest_mixture_of_other_formulas": [{"formula": "BaPdAl2", "space_group": "Cmcm", "share_of_atoms": 0.667, "formation_energy_eV_per_atom": -0.642, "structure_is_by_analogy": true}, {"formula": "PdAl", "space_group": "P2_13", "share_of_atoms": 0.333, "formation_energy_eV_per_atom": -0.926, "structure_is_from": "the Materials Project"}], "energy_above_that_mixture_meV_per_atom": -3}, "notes_on_the_results": {"notes": ["Learned potentials relaxed some other structures of this formula and put them higher, and DFT didn't calculate them. The nearest is in space group P6/mmm, and is estimated to lie about 80 meV per atom higher.", "The relaxed crystal is itself among the listed phases, one from OQMD.", "No lower state came from starting with parallel or opposed spins."]}, "run_times": {"relaxation_and_ground_state": ["The learned potential PET-MAD, first guess at the structure, which DFT may not use (12 atoms): 15 s on 4 vCPUs (AMD EPYC).", "r²SCAN single point, 9 runs (12 atoms): from 16 s (160 k-points, light settings) to 51 s (160 k-points, spin-polarised, light settings) on 4 vCPUs (AMD EPYC), summing to 4.5 min.", "r²SCAN single point, 3 runs (spin-polarised, light settings): from 13 s (12 atoms, 160 k-points) to 24 s (24 atoms, 96 k-points) on 16 vCPUs (AMD EPYC), summing to 52 s.", "r²SCAN relaxation (12 atoms, 180 k-points, 5 steps): 11 s on 16 vCPUs (AMD EPYC).", "r²SCAN single point with band energies (12 atoms, 192 k-points, bands at 166 k-points): 21 s on 16 vCPUs (AMD EPYC).", "Together these used 41 vCPU-minutes."]}}